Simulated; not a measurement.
{"formula": "WFe4Al3", "space_group": "P4/mmm", "property": "magnetocrystalline anisotropy and orbital moments", "method": {"name": "r²SCAN with spin–orbit coupling, in the projected form, by second variation, summed by tetrahedra", "program": "dft", "known_error": "On 20 ferromagnetic metals in our tests, given their measured structures and orders, it had the measured easy direction for 16 and the anisotropy constant within a factor of two for 10, but another order can reverse its sign. r²SCAN has no unique form for spins that can tilt. On 60 random magnets with small cells, in the DFT code but with smearing, older PAW data and coarser k-meshes, the spin–orbit part in its multicollinear form, which we trust less, differed from the projected form's by a median of 21%, and had the other sign for 6. In the projected form, second variation came within 10% of self-consistent runs for 56 of the 58 of those that had both."}, "notes": ["With so heavy an element, second variation can be a third off a self-consistent result.", "The anisotropy is for 0 K, and includes the dipolar energy. We haven't tested the orbital moments against measurements.", "The remaining notes are on the crystal's structure and ground state.", "r²SCAN puts the magnetic metals Cr, Fe and Co too low in energy beside many of their compounds, so one that has been made can seem unstable, most of all where that element is among its competing phases.", "r²SCAN can give a metal moments that are too large, or that the real one lacks, and can choose the wrong order."], "values": {"anisotropy_constant_MJ_per_m3": 2.53, "anisotropy_energy_meV_per_magnetic_atom": 0.4, "easy_axis": "c", "direction_is_clear_of_the_k_point_error": true, "orbital_moments_μB": {"spins along c": {"Fe1": 0.104, "Fe2": 0.054}, "spins along a": {"Fe1": 0.09, "Fe2": 0.059}}}, "structure": {"cell": {"a": 2.98, "c": 11.498}, "sites": [["W", "1a", 0, 0, 0], ["Fe", "2h", 0.5, 0.5, 0.1318], ["Fe", "2h", 0.5, 0.5, 0.3822], ["Al", "1b", 0, 0, 0.5], ["Al", "2g", 0, 0, 0.2556]], "relaxed_in": "r²SCAN", "starting_structure": "a calculated one from the Alexandria database"}, "ground_state": {"method": "r²SCAN", "program": "dft", "energy_above_hull_meV_per_atom": 91, "magnetic_order": "antiferromagnetic"}, "notes_on_the_results": {"notes": ["In the calculated order, spins are parallel out to 2.88 Å, and opposed in all of the Fe1–Fe1 pairs at 2.98 Å and in all of the Fe2–Fe2 pairs at 2.98 Å. An element's sites are numbered as they come in the structure. The real crystal's pattern can be another.", "Spin–orbit coupling is added to the collinear state by second variation. In r²SCAN the spin moments within atomic spheres are Fe1 ±2.23, Fe2 ±2.19 μB.", "The easy axis is c. Spins at right angles to it, along a, cost 0.40 meV per magnetic atom more, so K = 2.53 MJ/m³, to within about 0.08 from the k-points and how they are summed.", "In meV per magnetic atom, the energy along a less that along c is made of +0.348 from spin–orbit coupling in second variation with smearing, +0.027 from removing the smearing and +0.029 from the dipolar fields between the atoms (without a sample's shape). Half the change in each element's spin–orbit energy is W +0.210, Fe +0.132, Al +0.002. That splits what two elements cause together equally between them, and would add up to the first part if second order were exact.", "Orbital moments are means over a site's atoms, projected on orthogonalised (Löwdin) atomic orbitals, in second variation, and positive where parallel to the atom's spin.", "The dipolar part is summed over the spin density of the run without spin–orbit coupling. It leaves out each atom's field on itself, taking an atom to be all the points that lie nearest to it. With touching spheres as the atoms, it would be +0.025 meV per magnetic atom, in place of +0.029.", "In its projected form, r²SCAN sees the spin density only along the direction that is being tested, so a tilt of the spins away from that direction has no exchange field.", "The finest k-mesh has 1,944 points. The directions' energies are summed on it by tetrahedra, which have no smearing but converge more slowly with the k-mesh. The density, the spin and orbital moments and the elements' shares have a Gaussian smearing of 0.1 eV. The PAW data and the cutoff, of 561 eV, are the defaults of the DFT code."]}, "run_times": {"this_property": ["r²SCAN single point (16 atoms, 243 k-points, spin-polarised): 33 s on 4 vCPUs (Intel Xeon).", "NumPy and SciPy, dipolar sum over the spin density: 12 s on 4 vCPUs (Intel Xeon).", "r²SCAN single point with force-theorem magnetic anisotropy, continued from the converged state (16 atoms, 243 k-points, 1,944-point k-mesh for the non-self-consistent bands, spin-polarised): 5.8 min on 4 vCPUs (Intel Xeon).", "Together these used 26 vCPU-minutes."]}}